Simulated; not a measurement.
{"formula": "Sc5AuSb2", "space_group": "Pbam", "property": "Bader charges", "method": {"name": "r²SCAN, with Bader's analysis of the density", "program": "our DFT code", "known_error": "In our tests on over 100 crystals, our DFT code's and VASP's mean charges of an element differed by 0.01 e in the median, and by about 0.3 e at most, in perchlorates, where our DFT code's match a calculation with all the electrons."}, "notes": ["Sites are numbered by element in the order of the structure's list, and are given only where an element's atoms differ by 0.05 e or more.", "A Bader charge is not an oxidation state: in a salt it's usually smaller, and in an alloy it also counts how the atoms share the space.", "Our own script averages the atoms' charges, and gives any maximum of the density on a bond between two like atoms of a non-metal or metalloid to those atoms.", "Electrons between the atoms, as in an electride, count as an atom's unless the density has a maximum there.", "The values leave out spin–orbit coupling.", "The remaining notes are on the crystal's structure and ground state.", "r²SCAN can give a metal moments that are too large, or that the real one lacks, and can choose the wrong order."], "caution": "The crystal's structure or ground state is in some doubt; see the notes after the results.", "values": {"mean_charges_e": {"Sc": 1.4, "Au": -2.69, "Sb": -2.15}, "charges_of_unlike_sites_e": {"Sc1": 1.18, "Sc2": 1.47, "Sc3": 1.43}, "mean_basin_volumes_Å3": {"Sc": 13.4, "Au": 38.0, "Sb": 39.1}}, "structure": {"cell": {"a": 7.352, "b": 11.32, "c": 4.402}, "sites": [["Sc", "2a", 0, 0, 0], ["Sc", "4g", 0.1571, 0.2833, 0], ["Sc", "4h", 0.1913, 0.5668, 0.5], ["Au", "2c", 0, 0.5, 0], ["Sb", "4h", 0.0687, 0.8279, 0.5]], "relaxed_in": "r²SCAN", "starting_structure": "a calculated one from the Alexandria database"}, "ground_state": {"method": "r²SCAN", "program": "our DFT code", "energy_above_hull_meV_per_atom": 71, "magnetic_order": "ferromagnetic", "kind_of_order_is_decided_in_this_method": false}, "notes_on_the_results": {"notes": ["The remaining notes are on the crystal's structure and ground state.", "The magnetic order is undecided, since the lowest states are too close to rank with confidence."]}, "run_times": {"this_property": ["Our DFT code, r²SCAN single point with Bader charges (16 atoms, 288 k-points, spin-polarised): 2.0 min on 16 vCPUs (Intel Xeon)."]}}